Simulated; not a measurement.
{"formula": "Pb2MnPuO6", "space_group": "C2/m", "property": "effective masses", "method": {"name": "r²SCAN+U without spin–orbit coupling or phonons, as the bare bands' conductivity masses, averaged over each edge's carriers at 300 K", "program": "The DFT code and BoltzTraP2 26.3.1"}, "notes": ["A carrier's mass is the harmonic mean over directions.", "The distance to the next band is the least at one k-point, among the states within 0.1 eV of the edge.", "The masses are averaged over magnetic domains.", "The moments are held in their order, which a real crystal may have lost at 300 K. Another order, even of nearly the same energy, can halve or double a heavy mass.", "These masses can depend strongly on the U, and with the same U two codes differed by a quarter in one of our tests. Real carriers in such a crystal may hop as small polarons, which are left out.", "In reality an actinide's 5f bands are much changed by spin–orbit coupling and by correlation, which are left out, so the figures for any edge that is made of them are only a rough guide.", "The remaining notes are on the crystal's structure and ground state.", "A partly filled 5f shell has several states in r²SCAN, and a calculation can end in one that is up to 0.1 eV per atom above the lowest, with another gap and another ranking of the magnetic orders.", "r²SCAN puts the filled 5f levels of plutonium too high and the empty ones too low, so the real gap may be much wider than r²SCAN's, as it was by 1.5 to 2 eV in our tests of three dioxides.", "r²SCAN+U can choose the wrong magnetic order, or give one to a crystal that really has none."], "caution": "Some of these results are doubtful; see the notes after them.", "values": {"electron_mass_mₑ": 6.2, "electron_masses_by_direction_mₑ": {"at 24° from [101]": 4.7, "along b": 6.2, "at 8° from [10−1]": 9.3}, "electron_density_of_states_mass_mₑ": 9.1, "effective_density_of_conduction_states_at_300_K_per_cm3": 6.9e+20, "distance_to_the_next_conduction_band_of_its_spin_eV": 0.0, "hole_mass_mₑ": 12, "hole_masses_by_direction_mₑ": {"normal to the ab plane": 8.5, "along b": 11, "along a": 20}, "hole_density_of_states_mass_mₑ": 8.1, "effective_density_of_valence_states_at_300_K_per_cm3": 5.8e+20, "distance_to_the_next_valence_band_of_its_spin_eV": 0.13}, "structure": {"cell": {"a": 9.909, "b": 5.718, "c": 6.038, "beta": 123.43}, "sites": [["Pb", "4i", 0.262, 0, 0.8064], ["Mn", "2a", 0, 0, 0], ["Pu", "2d", 0, 0.5, 0.5], ["O", "4i", 0.2724, 0, 0.3422], ["O", "8j", 0.0552, 0.2368, 0.8324]], "relaxed_in": "r²SCAN+U (U = 1.7 eV on Mn)", "starting_structure": "a calculated one from the Alexandria database"}, "ground_state": {"method": "r²SCAN+U", "program": "dft", "energy_above_hull_meV_per_atom": 95, "magnetic_order": "antiferromagnetic"}, "notes_on_the_results": {"notes": ["The gap of these bands, 1.27 eV, is well under HSE06's, 2.72, so their edges may be other states than the real ones, or have other shapes.", "The magnetic cell is twice as large as the crystal's primitive cell. That folds the bands, so the next band can be the same one, brought from another wavevector.", "The remaining notes are on the crystal's structure and ground state.", "The ground state's moments on plutonium are the spins alone, without the orbital moments that spin–orbit coupling brings. The real moments on plutonium, and their order, may be quite different, or they may vanish."], "on_the_method": {"known_error": "We have no test on magnets or on bands as narrow as its electrons' and holes', whose masses depend strongly on the functional and the U, and whose real carriers often hop as small polarons."}}, "run_times": {"this_property": ["r²SCAN+U single point with band energies, 5 runs (20 atoms, 150 k-points, spin-polarised): from 3.4 min (bands at 277 k-points) to 5.3 min (bands at 320 k-points) on 16 vCPUs (Intel Xeon), summing to 21 min.", "BoltzTraP2, band interpolation and Boltzmann transport (20 atoms, 12 bands, 644 irreducible k-points): 10 s on 4 vCPUs (Intel Xeon).", "Together these used 5.7 vCPU-hours."]}}